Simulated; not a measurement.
{"formula": "BiTaO4", "space_group": "Pnna", "property": "relaxed structure and ground state", "method": {"name": "RPBE", "program": "dft", "in_general": "The crystal is relaxed with density functional theory in a plane-wave PAW code, using RPBE, a GGA functional, with spin. DFT starts from a learned potential's guess (PET-MAD or PET-OMat) where that lies near the starting structure, and from the starting structure too where the guess goes far. A few collinear magnetic orders are tried wherever a moment survives, and the relaxation keeps the starting symmetry unless such an order lowers it. All this is at 0 K, for perfectly ordered crystals, without zero-point energy, spin–orbit coupling, a Hubbard U or long-range dispersion forces.", "caveats": ["Spin–orbit coupling, which is left out, may narrow this gap. In our tests on 266 insulators with bismuth, pooled over methods from PBE and r²SCAN to hybrids and G₀W₀, it took 0.45 eV off the gap in the median, and up to 1.7."]}, "structure": {"cell": {"a": 5.81, "b": 12.032, "c": 5.103}, "sites": [["Bi", "4c", 0.25, 0, 0.2098], ["Ta", "4d", 0.6356, 0.25, 0.25], ["O", "8e", 0.0831, 0.0976, 0.9061], ["O", "8e", 0.1515, 0.699, 0.0045]], "relaxed_in": "RPBE", "starting_structure": "a measured one from the Crystallography Open Database", "before_relaxation": {"space_group": "Pnna", "cell": {"a": 5.638, "b": 11.773, "c": 4.961}, "sites": [["Bi", "4c", 0.25, 0, 0.2208], ["Ta", "4d", 0.6371, 0.25, 0.25], ["O", "8e", 0.081, 0.093, 0.906], ["O", "8e", 0.136, 0.697, 0.037]]}}, "values": {"volume_Å3_per_atom": 14.86, "density_g_per_cm3": 8.45, "formation_energy_eV_per_atom": -2.068, "band_gap_eV": 3.09, "least_direct_gap_eV": 3.12, "magnetic_order": "none"}, "measured": ["Measured at an unlisted temperature: a = 5.638 Å, b = 11.773 Å and c = 4.961 Å (Lee et al., Journal of Solid State Chemistry 174, 310, 2003; COD 1532721). The relaxed volume is 8.3% larger. In the measured cell, the relaxed fractional coordinates put every atom within 0.19 Å of its measured place."], "notes_on_the_results": {"notes": ["Relaxed BiTaO₄: space group Pnna, 24 atoms in the primitive cell, 14.86 Å³ per atom, 8.45 g/cm³", "Neighbours: Bi has 6 O (2 at 2.17, 2 at 2.34 and 2 at 2.86 Å). Ta has 6 O (2 at 1.90, 2 at 2.02 and 2 at 2.17 Å) [TaO₆ octahedron, uneven bonds, angles 80 to 99°]. O1 has 1 Ta at 2.02 Å and 2 Bi at 2.17 and 2.34 Å. O2 has 2 Ta at 1.90 and 2.17 Å (143° apart) and 1 Bi at 2.86 Å. The shortest Bi–Bi distance is 3.61 Å, Bi–Ta 3.76 Å and Ta–Ta 3.87 Å.", "DFT ends in this structure both from the starting structure and from a learned potential's guess.", "Formation energy: −2.068 eV per atom, from rhombohedral Bi (space group R-3m), bcc Ta (space group Im-3m) and O₂ molecules.", "Magnetism: no moments survive from a start with parallel spins.", "Band gap (RPBE): 3.09 eV, indirect, from Γ to a point near k = (0.17, 0, 0). At their nearest, the two edges' k-points lie 0.18 Å⁻¹ apart. The least direct gap is 3.12 eV, at Γ. Spin–orbit coupling, which is left out, may narrow this gap. In our tests on 266 insulators with bismuth, pooled over methods from PBE and r²SCAN to hybrids and G₀W₀, it took 0.45 eV off the gap in the median, and up to 1.7. Here k is in the reciprocal axes of the conventional cell."]}, "run_times": {"this_calculation": ["RPBE single point, 3 runs (24 atoms): from 29 s (120 k-points) to 47 s (24 k-points, spin-polarised) on 4 vCPUs (Intel Xeon), summing to 2.0 min.", "RPBE relaxation, 2 runs (24 atoms): 95 s (24 k-points, 8 steps) and 2.1 min (16 k-points, 9 steps) on 4 vCPUs (Intel Xeon).", "RPBE single point with band energies (24 atoms, 24 k-points, bands at 57 k-points): 14 s on 16 vCPUs (Intel Xeon).", "RPBE single point with band energies (24 atoms, 24 k-points, bands at 12 k-points): 14 s on 4 vCPUs (Intel Xeon).", "Together these used 27 vCPU-minutes."]}}